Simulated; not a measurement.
{"formula": "Cu2AuIn4", "space_group": "R-3m", "property": "optical response and colour of a metal", "method": {"name": "r²SCAN", "program": "dft", "known_error": "In our tests on 21 metals, its reflectance near 633 nm missed the measured one by 4 percentage points in the median, but by 19 to 28 in copper, TiN and AuAl₂, and in an earlier test by 38 in VN."}, "notes": ["The spectrum is that of independent particles, without local fields or spin–orbit coupling. The free electrons' damping isn't calculated, but taken as 0.1 eV. The transitions between bands are smeared by 0.1 eV, and their lifetimes, which would smooth peaks and dips, are left out.", "A reflectance is a flat surface's at normal incidence, and the colour is that of its mirror reflection in daylight. They and ε are means over polarisations. The film is free-standing and has that mean ε, and the sunlight is AM1.5G. The sphere is far smaller than the wavelength, and a value for a range is a mean over photon energy. The dip is the lowest clear local minimum from 390 to 750 nm, and its place is only rough.", "r²SCAN puts the filled d bands of Cu too high, so any transitions from them begin too low, in a true metal by some tenths of an eV.", "The lowest plasmon is taken as the first energy at which ε₁ rises through zero with an ε₂ under 2, or under 5 if that zero is sharp. The strongest peak of energy loss can lie far higher. Over 8 eV ε₁ often grazes zero, so the plasmon can be many eV wide, and another zero could have counted. Its energy hasn't been tested against measurement."], "values": {"unscreened_plasma_energy_of_free_electrons_eV": 7.66, "least_unscreened_plasma_energy_over_polarisations_eV": 6.93, "polarisation_of_plasmon_and_onset": "across c", "lowest_plasmon_eV": 11.05, "interband_onset_eV": null, "reflectance_percent": {"450 nm": 81, "550 nm": 77, "633 nm": 76, "650 nm": 77}, "permittivity_at_633_nm": {"ε1": -20, "ε2": 20}, "dip_in_reflectance": {"wavelength_nm": 610, "reflectance_percent": 75}, "interband_ε2": {"0.5 eV": 68, "0.75 eV": 61, "1 eV": 49, "1.25 eV": 36, "1.5 eV": 27, "2 eV": 19, "3 eV": 5.8, "5 eV": 4.2}, "plasmonic_quality_−ε1/ε2_at_633_nm": 1.0, "colour_CIELAB": {"L*": 90, "a*": 0, "b*": -3, "C*": 3}, "sunlight_absorbed_by_an_opaque_piece_percent": 19, "daylight_through_a_10_nm_film_percent": 17, "width_of_hyperbolic_range_eV": 0.0, "absorption_of_a_small_sphere_in_water_um2_per_um3": {"400 to 700 nm": 9.6, "700 to 1350 nm": 2.2}, "mean_interband_ε2_from_800_to_2500_nm": 47}, "structure": {"cell": {"a": 4.322, "c": 26.721}, "sites": [["Cu", "6c", 0, 0, 0.0974], ["Au", "3a", 0, 0, 0], ["In", "6c", 0, 0, 0.1999], ["In", "6c", 0, 0, 0.3868]], "relaxed_in": "r²SCAN", "starting_structure": "a calculated one from the Alexandria database"}, "ground_state": {"method": "r²SCAN", "program": "dft", "energy_above_hull_meV_per_atom": 48, "magnetic_order": "none"}, "notes_on_the_results": {"notes": ["The free electrons' plasma energy is 7.66 eV (8.0 across c and 6.9 along c). The plasmon is given for light polarised across c, where the crystal conducts best. With the transitions between bands, the lowest plasmon lies at 11.05 eV, where that polarisation's ε₁ rises through zero and ε₂, with the free electrons' part, is 0.94.", "Up to 8 eV, the mean ε₂ of the transitions between bands has a local peak of 4.3 at 4.9 eV. For light polarised across c, the ε₂ of the transitions between bands is already over 1 at 0.3 eV, the lowest energy that is looked at, so no onset is given. A clear window, in which it stays under 1 just above the plasmon, is looked for only where the plasmon lies under 5 eV.", "At 633 nm, depending on the polarisation, it reflects 77% across c and 74% along c, a contrast of 3 points.", "The absorption of a small sphere of it in water has no strong, clear peak between 0.5 and 5 eV, but rises to 125 μm² per μm³ by 5 eV. The sphere's plasmon needs ε₁ near −3.5 and a small ε₂.", "The remaining notes are on the crystal's structure and ground state.", "The crystal's relaxation began in space group C2/m with 7 atoms in the primitive cell, and ended within 0.03 Å of the higher symmetry of space group R-3m."]}, "run_times": {"this_property": ["r²SCAN single point with independent-particle optics (7 atoms, 400 k-points, 100-point k-mesh for the optics, 99 bands, k·p interpolation between the k-points): 2.0 min on 4 vCPUs (AMD EPYC)."]}}